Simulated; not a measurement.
{"formula": "NaOsO3", "space_group": "R3", "property": "orbital make-up of the electronic states", "method": {"name": "r²SCAN, with Löwdin's projections of the states", "program": "our DFT code", "known_error": "In our tests on 61 crystals, our DFT code and VASP agreed within 0.05 eV on a centre and 1 point on a share nine times in ten, but another choice of orbitals often changes a share by 10 to 60% of itself, and typically moves a centre by 0.1 eV, or by 0.3 for an early metal's d and 0.7 for a metal's p."}, "notes": ["Our DFT code projects the states on free atoms' orbitals, made orthogonal by Löwdin's method, and our own script averages over energy, so counts and shares are approximate.", "A shell's centre is the mean energy of the middle 80% of its filled states, over all its element's atoms, and its marks are the means around their 10% and 90% points. Its count includes its share of the bonds, so a formally empty shell has one too.", "What a shell has below the lowest energy that is counted, as in the 2s bands of N, O and F, is left out, so its count can be short.", "Energies are from the valence-band top, and states are counted down to −12 eV. A shell may have gaps between its marks, so its centre is a mean and needn't be a level. Weight in a distant band can pull a mark far out, and the centre too.", "The shares of the highest filled and the lowest empty state are means over any states that are degenerate with them. Those within 0.3 eV can differ, since a flatter band nearby can outweigh that state.", "The rest of the states lies in shells that aren't named, such as most elements' outer s, or in no orbital, as between the atoms. Most metals' empty p shells aren't projected on, so their neighbours' counts and shares take in part of that weight.", "These states are calculated without spin–orbit coupling, which would split Os 5d.", "The remaining notes are on the crystal's structure and ground state.", "The gap in r²SCAN is typically 20 to 30% too narrow, by our tests.", "With spin–orbit coupling a gap in r²SCAN is usually too narrow, so it needn't be nearer the real one than the gap without."], "caution": "The crystal's structure or ground state is in some doubt; see the notes after the results.", "structure": {"cell": {"a": 5.732, "c": 17.975}, "sites": [["Na", "3a", 0, 0, 0], ["Na", "3a", 0, 0, 0.1845], ["Os", "3a", 0, 0, 0.4473], ["Os", "3a", 0, 0, 0.5741], ["O", "9b", 0.0423, 0.6848, 0.2606], ["O", "9b", 0.078, 0.7402, 0.0939]], "relaxed_in": "r²SCAN", "starting_structure": "a calculated one from the Alexandria database"}, "values": {"filled_shells": {"Os 5d": {"electrons_per_atom": 5.4, "centre_eV": -5.35, "lower_mark_eV": -6.4, "upper_mark_eV": -1.2}, "O 2p": {"electrons_per_atom": 4.8, "centre_eV": -3.68, "lower_mark_eV": -6.2, "upper_mark_eV": -1.4}}, "shares_within_0.3_eV_of_the_valence_band_top_percent": {"O 2p": 62, "Os 5d": 34, "the rest": 3}, "shares_within_0.3_eV_of_the_conduction_band_bottom_percent": {"Os 5d": 58, "O 2p": 41, "the rest": 2}, "shares_of_the_highest_filled_state_percent": {"O 2p": 63, "Os 5d": 34, "the rest": 3}, "shares_of_the_lowest_empty_state_percent": {"Os 5d": 59, "O 2p": 39, "the rest": 2}}, "ground_state": {"method": "r²SCAN", "program": "our DFT code", "energy_above_hull_meV_per_atom": 93, "magnetic_order": "none"}, "notes_on_the_results": {"notes": ["The remaining notes are on the crystal's structure and ground state.", "The crystal's relaxation began in space group P1 with 10 atoms in the primitive cell, and ended within 0.03 Å of the higher symmetry of space group R3.", "The crystal lies 93 meV per atom above another structure of this formula, one from our own calculations in space group P2_1/m.", "Another structure of this formula, one from the Materials Project in space group Pnma, lies 85 meV per atom below the crystal."]}, "run_times": {"this_property": ["Our DFT code, r²SCAN single point with density of states (10 atoms, 180 k-points, 1,560-point k-mesh for the density of states): 54 s on 16 vCPUs (Intel Xeon)."]}}